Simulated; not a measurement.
{"formula": "CaPdZn2", "space_group": "Cmcm", "property": "electric field gradients and quadrupole couplings", "method": {"name": "r²SCAN", "program": "our DFT code", "known_error": "In our tests on 74 crystals, 83 quadrupole couplings of various elements lay typically 10% from the measured ones, and within 25% four times in five, though small ones can be far off."}, "notes": ["The gradients are for atoms at rest. Vzz is the tensor's principal value of largest size. A coupling is the size of eQVzz/h, for the isotope's tabulated quadrupole moment Q (Stone, IAEA, INDC(NDS)-0833, 2021).", "The gradient at Pd is what is left of large parts that cancel. In our repeats of gradients over 0.3 × 10²¹ V/m² that passed our other checks, our DFT code's and VASP's sizes differed by over a quarter at 3 of 36 sites of Pd and 12 of 55 of Pt."], "caution": "Some of these results are doubtful; see the notes after them.", "values": {"sites": {"Ca": {"Vzz_1e21_V_per_m2": 2.17, "asymmetry": 0.59, "isotope": "43Ca", "quadrupole_coupling_size_MHz": 2.14, "highest_NQR_line_MHz": 0.442}, "Pd": {"Vzz_1e21_V_per_m2": 5.85, "asymmetry": 0.01, "isotope": "105Pd", "quadrupole_coupling_size_MHz": 93.4, "highest_NQR_line_MHz": 28.0}, "Zn": {"Vzz_1e21_V_per_m2": -1.62, "asymmetry": 0.97, "isotope": "67Zn", "quadrupole_coupling_size_MHz": 4.79, "highest_NQR_line_MHz": 1.27}}}, "structure": {"cell": {"a": 4.297, "b": 9.957, "c": 7.003}, "sites": [["Ca", "4c", 0, 0.0738, 0.25], ["Pd", "4c", 0, 0.7855, 0.25], ["Zn", "8f", 0, 0.362, 0.061]], "relaxed_in": "r²SCAN", "starting_structure": "a calculated one from the Alexandria database"}, "ground_state": {"method": "r²SCAN", "program": "our DFT code", "energy_above_hull_meV_per_atom": 24, "magnetic_order": "none"}, "notes_on_the_results": {"notes": ["At Ca and Pd, a coarser mesh of k-points may change the gradient by up to a quarter, or by 0.04 × 10²¹ V/m² where it is small.", "Where the asymmetry is near 1, Vzz's sign and axis say little.", "The remaining notes are on the crystal's structure and ground state.", "Another structure of this formula, one built by analogy with a form of CaPdCd₂, in space group Pnma, lies 14 meV per atom below the crystal."]}, "run_times": {"this_property": ["Our DFT code, r²SCAN single point with electric field gradients, 2 runs (8 atoms): 11 s (1,344 k-points) and 19 s (2,700 k-points) on 16 vCPUs (AMD EPYC)."]}}